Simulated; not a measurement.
{"title": "Diffusion of Na through Ta₂AlC, by Al vacancies", "series": ["Guests in Ta₂AlC, on the Al site", "Na in conducting carbides, on a metal's site"], "method": "Plane-wave PAW DFT in our DFT code, in a neutral periodic cell of the ideal crystal, of fixed size, at 0 K, with no zero-point energy or spin–orbit coupling. The learned potential PET-OMat-S 1.0 proposed starting structures, and gives none of the values. r²SCAN relaxed them with quicker settings: a 2×2×2 k-mesh, a smearing of 0.2 eV, coarser grids, larger cores for a host's late metals, and plane waves that fade out around 390 eV. r²SCAN's energies are single points at those structures, on a 6×6×5 mesh (interpolated from a coarser one) with that cutoff at 390 eV and a search for lower electronic and magnetic states, and are extrapolated from a smearing of 0.1 eV to none. PBEsol, RPBE and optB86b-vdW gave single points on the coarse mesh, with spin only where r²SCAN has moments and with those structures stretched to each one's own lattice, and take r²SCAN's correction for the mesh. Tantalum has 13 valence electrons.", "search": "The potential found 10 forms and tried 33 paths between them. r²SCAN then made 11 relaxations, screened the saddles that could matter by single points, and made 4 climbing-image elastic bands, from bent starts. No saddle's vibrations were calculated. The search allows one vacancy, within 6.1 Å of the guest, and at most one host atom on a wrong site, so it leaves out clusters of vacancies. This is diffusion through the perfect lattice, while in a real film grain boundaries are often much faster.", "definitions": "The migration barrier is the highest saddle of the lowest path found on which the guest can travel without end, over the defect's lowest form. The pair has to travel as a whole, so the vacancy must also get round the guest, or leave it and come back. A binding energy is positive where the two attract. The activation energies are the highest saddle over the lone guest on its site, with and without the cost of making the vacancy, and hold at low temperature while few guests are paired. But where a vacancy costs less than the binding energy, most guests on these sites are paired in equilibrium, so the one with equilibrium vacancies counts from the pair, and equals the migration barrier. Clusters aren't allowed for. A guest that prefers another sort of site has to pay that difference too. A removed host atom joins its own pure element (body-centred cubic Ta; face-centred cubic Al; diamond), so energies for different sites aren't for one equilibrium. A relaxation volume is by how much the defect would swell the crystal at a fixed shape (which the bulk modulus also assumes), and directions are on the conventional cell's three axes.", "known_errors": "Against measurements, the main method's activation energies with equilibrium vacancies, taken at a pure element's chemical potential or midway between the two and not at these records' narrower limits, were 51% off on average (2.25 eV, and at worst 101% too high, for Mo in MoSi₂) for 10 cases in TiC, ZrC, NbC, NiAl, MoSi₂, TiSi₂, CoSi₂ and TiN, and 9 were too high. That misses our mark for the values. The other functionals erred alike. The cell's size and the search's limits explain a part. The rest, which wasn't tested, is probably that real samples are off stoichiometry, and diffuse by clusters of defects or along boundaries. So diffusion in a real film may be many decades faster. The barrier wasn't checked apart from the other terms. In tests, a final mesh 1.6 times as dense moved 9 barriers by 0.01 eV on average (0.4% of their size, and 0.03 eV at most), and 21 vacancies' formation energies by 0.03 eV on average (1.4% of their size, and 0.13 eV at most). Cells of twice the size moved 14 barriers by 0.09 eV on average (3.0% of their size, and 0.39 eV at most), and 12 vacancies' formation energies by 0.07 eV on average (2.3% of their size, and 0.29 eV at most). VASP in our DFT code's place moved 7 barriers by 0.01 eV on average (0.3% of their size, and 0.02 eV at most), and 4 vacancies' formation energies by 0.01 eV on average (0.3% of their size, and 0.02 eV at most). The search can miss a lower path or form. Of 53 routes that a test searched again, twice as hard and with other potentials, 4 ended with a saddle or a resting form over 0.1 eV lower, and 2 with one that much higher, by up to 23% of the barrier. Binding energies are less sure in proportion. The denser mesh moved 7 of them by 0.03 eV on average (9% of their size, and 0.06 eV at most), and the larger cells moved 10 by 0.04 eV (10%, and 0.14 eV at most).", "host": {"name": "Ta₂AlC", "structure": "layered MAX phase", "space_group": "P6_3/mmc (194)", "r²SCAN lattice constants, Å": [3.076, 3.076, 13.93], "r²SCAN bulk modulus, GPa": 205, "supercell": "128 sites, at least 12.3 Å from their images", "formation energy, eV per atom": {"r²SCAN": -0.62, "PBEsol": -0.58, "RPBE": -0.56, "optB86b-vdW": -0.57}}, "values": {"migration barrier, eV": {"r²SCAN": 0.88, "PBEsol": 0.84, "RPBE": 0.8, "optB86b-vdW": 0.83}, "vacancy's formation energy, eV": {"against pure Al": {"r²SCAN": 2.94, "PBEsol": 3.01, "RPBE": 2.71, "optB86b-vdW": 2.92}}, "activation energy with equilibrium vacancies, eV": {"against pure Al": {"r²SCAN": 3.95, "PBEsol": 3.96, "RPBE": 3.62, "optB86b-vdW": 3.86}}, "binding energy of the lowest pair, eV": {"r²SCAN": -0.13, "PBEsol": -0.11, "RPBE": -0.1, "optB86b-vdW": -0.12}, "activation energy at a fixed concentration of vacancies, eV": {"r²SCAN": 1.01, "PBEsol": 0.95, "RPBE": 0.91, "optB86b-vdW": 0.95}, "r²SCAN binding energy of a pair 5.33 Å apart, eV": -0.13, "the path's highest hop that moves the guest": {"in which": "the guest moves 2.85 Å", "its top over the lowest pair, eV": {"r²SCAN": 0.76, "PBEsol": 0.7, "RPBE": 0.68, "optB86b-vdW": 0.72}}, "directions": "That barrier is for travel within the (0 0 1) plane or any equivalent. No way in all three dimensions was established. A vacancy that goes further than 6.1 Å from the guest wasn't tried, and might open more directions at that barrier.", "agreement": "r²SCAN, PBEsol, RPBE and optB86b-vdW put the migration barrier from 0.80 to 0.88 eV, a spread of 9% of r²SCAN's value."}, "rates": {"about": "Each is log₁₀ of a rate in s⁻¹, as ν exp(−E/kT) with that functional's energy. ν is 4.1 THz, the frequency in a sine-shaped well of the limiting hop's r²SCAN height, length and mass. That leaves out the entropy and the number of equivalent hops, which can add two or more decades, and an error of 0.1 eV is 0.75 decades at 400 °C.", "one pair's passages over the highest saddle": {"100 °C": {"r²SCAN": 0.8, "PBEsol": 1.2, "RPBE": 1.8, "optB86b-vdW": 1.4}, "400 °C": {"r²SCAN": 6.0, "PBEsol": 6.3, "RPBE": 6.6, "optB86b-vdW": 6.4}, "800 °C": {"r²SCAN": 8.5, "PBEsol": 8.7, "RPBE": 8.8, "optB86b-vdW": 8.7}}}, "the lowest form, in r²SCAN": {"form": "The guest is on a site of Al, 0.02 Å from its centre. Empty site: Al (5.3 Å from the guest).", "guest's nearest atoms' distances, Å": {"Ta": [2.9, 2.9, 2.91, 2.91, 2.91, 2.91], "Al": [3.05, 3.05, 3.08, 3.08, 3.1, 3.1]}, "guest's moment, μB": 0.0, "relaxation volume, Å³": 5.5, "atoms around the guest (x y z from it, Å)": "Ta -1.55 0.89 2.28; Ta -1.55 0.89 -2.28; Ta 0.02 -1.81 -2.28; Ta 0.02 -1.81 2.28; Ta 1.57 0.89 -2.28; Ta 1.58 0.89 2.28; Al -1.47 -2.67 0.00; Al 1.57 2.62 0.00; Al 1.51 -2.69 0.00; Al 3.08 0.04 0.00; Al -3.09 0.10 0.00; Al -1.63 2.64 0.00"}, "the highest saddle, in r²SCAN": {"on a hop in which": "an atom of Al moves 2.97 Å", "that atom's nearest atoms' distances, Å": {"Al": [2.57, 2.91], "Ta": [2.65, 2.65, 2.99, 3.0, 3.04, 3.04]}, "guest's nearest atoms' distances, Å": {"Ta": [2.87, 2.87, 2.91, 2.91, 2.96, 2.96], "Al": [2.99, 3.01, 3.09, 3.1, 3.1]}, "guest's moment, μB": 0.0, "relaxation volume, Å³": 8.0, "atoms around the guest (x y z from it, Å)": "Ta 1.50 0.80 -2.31; Ta 1.50 0.80 2.31; Ta -1.61 0.80 2.29; Ta -1.61 0.80 -2.29; Ta -0.05 -1.89 2.28; Ta -0.05 -1.89 -2.28; Al 2.99 -0.01 0.00; Al -1.50 2.61 0.00; Al -3.09 -0.04 0.00; Al 1.45 -2.74 0.00; Al -1.52 -2.70 0.00"}, "path": {"about": "Energies here are r²SCAN's with the quicker settings, over form A, which is the lowest with the final ones. These hops can be repeated without end, and each round advances the guest by 2.66 Å along [2 1 0] on average.", "forms": {"A": {"energy, eV": 0.0, "form": "The guest is on a site of Al, 0.02 Å from its centre. Empty site: Al (5.3 Å from the guest)."}, "B": {"energy, eV": 0.2, "form": "The guest is on a site of Al, 0.12 Å from its centre. Empty site: Al (3.0 Å from the guest)."}, "C": {"energy, eV": 0.06, "form": "The guest is on a site of Al, 0.0 Å from its centre. Empty site: Al (5.3 Å from the guest)."}}, "hops": [{"from": "A", "to": "B", "in which": "an atom of Al moves 2.9 Å", "top, eV": 0.73}, {"from": "B", "to": "C", "in which": "an atom of Al moves 2.97 Å", "top, eV": 0.89}, {"from": "C", "to": "B", "in which": "an atom of Al moves 2.97 Å", "top, eV": 0.89}, {"from": "B", "to": "B", "in which": "the guest moves 2.85 Å", "top, eV": 0.76}, {"from": "B", "to": "A", "in which": "an atom of Al moves 2.9 Å", "top, eV": 0.73}]}, "run_times": ["r²SCAN relaxation of the perfect supercell, in our DFT code (128 atoms): 80 s on 16 vCPUs (AMD EPYC).", "r²SCAN single points at the full cutoff, on the fine mesh with a search for lower electronic states, and on the coarse mesh, in our DFT code, 2 runs (127 to 128 atoms): 468 to 488 s each on 32 vCPUs (AMD EPYC).", "single points in PBEsol, RPBE, optB86b-vdW, in our DFT code, 2 runs (127 to 128 atoms): 179 to 204 s each on 8 vCPUs (AMD EPYC, Intel Xeon).", "relaxations of a reference crystal or molecule in each functional, in our DFT code, 10 runs (1 to 8 atoms): 4 to 43 s each on 8 vCPUs (AMD EPYC, Intel Xeon).", "a search for forms and paths with the learned potential PET-OMat-S 1.0, which only proposes structures (127 atoms): 493 s on 8 vCPUs (AMD EPYC).", "a stretch of the search for the lowest path, which is many r²SCAN relaxations and elastic bands, in our DFT code (127 atoms): 100 s on one H100.", "r²SCAN single points at the full cutoff, on the fine mesh with a search for lower electronic states, and on the coarse mesh, in our DFT code, 7 runs (127 to 128 atoms): 29 to 40 s each on one H100.", "single points in PBEsol, RPBE, optB86b-vdW, in our DFT code, 2 runs (127 to 128 atoms): 12 to 33 s each on one H100.", "a search for single sites' forms with the learned potential PET-OMat-S 1.0, which only proposes structures, 2 runs (127 to 128 atoms): 74 to 206 s each on 4 vCPUs (AMD EPYC).", "r²SCAN relaxations of one site, in our DFT code, 2 runs (127 to 128 atoms): 123 to 257 s each on 8 vCPUs (AMD EPYC, AMD EPYC 9755)."]}